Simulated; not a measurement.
{"property": "hyperfine couplings of a paramagnetic defect, as ESR and ENDOR would see them", "host": "4H-SiC", "formula": "SiC", "defect": "Rh on a site of Si", "symbol": "Rh_Si", "charge": -2, "spin_S": "3/2", "lies_on": "the hexagonal site of Si", "method": "Every coupling is calculated by DFT, and not measured, in the plane-wave PAW program VASP 6.6.1 (a patched build), with the tensors as in Szász, Hornos, Marsman and Gali (Phys. Rev. B 88, 075202). Each is under its method's name: the screened hybrid HSE06; DD-PBE0, an unscreened hybrid with a share of 1/ε∞ = 0.151 of exact exchange (with ε∞ from r²SCAN in our DFT code); the meta-GGA r²SCAN; or the GGA PBEsol. With less exact exchange a trapped carrier tends to spread further. The cell has 160 sites, on r²SCAN's lattice from our DFT code, with the Γ point alone, a cutoff of 400 eV and the PAW files C, Rh_sv_GW and Si_GW. The starting structure and the spin came from an earlier search over sites, shapes and spins, in r²SCAN and HSE06 in our DFT code. HSE06 relaxed it at that spin, aiming at forces under 0.05 eV/Å. Each method was then made self-consistent at that one structure and spin, from HSE06's orbitals. To show the one k-point's error, which is probably smaller in the hybrids, PBEsol was also run on a 2×2×2 Monkhorst–Pack mesh. The contact term includes VASP's perturbative term for the core's polarisation at C and Rh, which VASP finds with a GGA's potential in every method. It leaves out the frozen core's polarisation at Si. No zero-field splitting is given, since this method can't give one for spins on heavier atoms or on separate anions. The calculation is scalar-relativistic, with no spin–orbit coupling, and so has no g shift and no orbital term. It has no vibrations either. Nuclear spins, moments and abundances are from EasySpin's table, after Stone (IAEA INDC(NDS)-0658 and 0650).", "lab_check": "For transition-metal guests' own nuclei, the method missed its check against 28 measured couplings: HSE06's median error in a coupling's size was 39%, with 8 within 30%. DD-PBE0's was 39%, r²SCAN's 51% and PBEsol's 48%. Even the 16 d³ and d⁵ ions of V to Fe, which have little orbital moment, were all too small in size in HSE06, by 30 to 57%. The 5 d⁷ and d⁸ ions of Co, Ni and Cu, whose orbital term is left out, were all too large, by 15 to 216%. For nuclei other than transition-metal guests' own, the method passed its check against 73 measured couplings of 45 centres: HSE06's median error in a coupling's size was 7%, with 65 within 30%. DD-PBE0's was 7%, r²SCAN's 10% and PBEsol's 19%. HSE06's median error in 16 measured quadrupole couplings' sizes was 8%, and 58 of 71 centres had the point group of their source's model. Signs weren't checked, and many of the measured values were read from abstracts or from others' tables. Another 8 measured centres have no finished calculation.", "known_error": "In tests in HSE06 on a few centres, the largest coupling of the atom with the most spin changed by up to 7% in a cell twice as large (5 centres, in SiC, AlN, Si₃N₄ and HfO₂), by up to 3% with a higher cutoff and finer grids (9 centres), and by under 1% when relaxed further (10). In the first two of those tests, weaker couplings changed by up to 11% and 6%. All of those were at the Γ point. For five more centres in smaller cells of InGaZnO₄, In₂O₃ and ZnO, three of them at a mean-value point, the higher cutoff and finer grids changed none by over 4%. In narrower gaps the spin reaches further, and the errors are larger: for Se⁺ in Si, in PBEsol, 512 sites on a mesh changed the nearest Si's coupling by about 20%, and a weaker one by over a factor of two. Each PAW file was tested on a few small radicals or free ions, against all-electron X2C in PySCF in the same functional, with the coupling's operator by our own code. Each isotope below has VASP's error in a for the worst test with s-like spin, and for the worst with pure p or d spin, whose a comes from polarisation alone, where there was such a test. Those errors are percentages of the all-electron HSE06 value, and a positive one lies on the side away from zero. With p or d spin, much of r²SCAN's and PBEsol's difference from HSE06 in a is this error in the core's treatment, so b and the atoms' spins compare the functionals more fairly. The field gradients weren't tested in that way. Quadrupole couplings of B, Zn, Ga, Ge and In may be somewhat off. Searching 47 defects again, with three times the random moves, found a state that was over 0.1 eV lower at 5 of their 154 stable charges (3%), all in oxides.", "definitions": "Couplings are for H = S·A·I, with the state's whole spin S, and include the sign of the isotope's magnetic moment. The isotropic part a is the contact term. The axial part b is half of the dipolar principal value of largest size, so an axial tensor has a + 2b along its axis and a − b across it. At g = 2, 28.0 MHz splits a line by 1 mT. Vzz is the electric field gradient's principal value of largest size, and η is |Vxx − Vyy|/|Vzz|. In the methods other than HSE06, b and Vzz are from the principal values whose axes lie nearest to HSE06's. An atom's spin is the net spin, in electrons, of all the space that is nearer to it than to any other atom, so a vacancy's is shared among its neighbours. The parts by angular momentum are those within its PAW sphere, which misses much of a diffuse orbital and can take in some of a neighbour's. Places are in Å from the defect's middle. They and the axes are in the Cartesian frame of the primitive cell below. A small v is a vacancy.", "notes": ["Another state, with S = 1/2, was relaxed too, and in HSE06 lies 0.19 eV above this one.", "Spin lies in the d shell of Rh. Except in high-spin d⁵ and octahedral d³, the missing orbital term can change its couplings by up to a factor of three, or even their sign."], "structure_in_HSE06": {"in_words": "One Rh lies on a 4-fold site of Si, with 4 C at 2.07 to 2.09 Å.", "atoms_as_element_x_y_z_spin": ["Rh 0.00 0.00 0.00 1.47", "C -0.01 -1.95 -0.69 0.18", "C -1.70 0.97 -0.69 0.18", "C 1.69 0.98 -0.69 0.18", "C -0.01 0.00 2.09 0.16"]}, "spin_on_all_atoms_by_element": {"HSE06": {"C": 1.04, "Rh": 1.47, "Si": 0.48}, "DD-PBE0": {"C": 1.11, "Rh": 1.36, "Si": 0.53}, "r²SCAN": {"C": 1.15, "Rh": 1.35, "Si": 0.5}, "PBEsol": {"C": 1.25, "Rh": 1.14, "Si": 0.62}, "PBEsol on the mesh": {"C": 1.23, "Rh": 1.15, "Si": 0.62}}, "isotopes": {"¹⁰³Rh": {"I": "1/2", "γ/2π_MHz/T": -1.348, "natural_abundance_percent": 100.0, "tests_on_radicals": {"with pure d spin": {"all_electron_a_in_HSE06_MHz": 95.3, "VASP's_error_percent": {"HSE06": 2, "r²SCAN": 7, "PBEsol": 1}}}}, "¹³C": {"I": "1/2", "γ/2π_MHz/T": 10.708, "natural_abundance_percent": 1.07, "tests_on_radicals": {"with s-like spin": {"all_electron_a_in_HSE06_MHz": 288, "VASP's_error_percent": {"HSE06": 1, "r²SCAN": 9, "PBEsol": 5}}, "with pure p spin": {"all_electron_a_in_HSE06_MHz": 83.2, "VASP's_error_percent": {"HSE06": 5, "r²SCAN": 40, "PBEsol": 19}}, "VASP's_error_in_b_in_HSE06_percent": 3}}, "²⁹Si": {"I": "1/2", "γ/2π_MHz/T": -8.465, "natural_abundance_percent": 4.6832, "tests_on_radicals": {"with s-like spin": {"all_electron_a_in_HSE06_MHz": -416, "VASP's_error_percent": {"HSE06": 1, "r²SCAN": -5, "PBEsol": 2}}, "with pure p spin": {"all_electron_a_in_HSE06_MHz": -145, "VASP's_error_percent": {"HSE06": 3, "r²SCAN": -15, "PBEsol": 8}}, "VASP's_error_in_b_in_HSE06_percent": -1}}}, "about_the_shells": "No symmetry was imposed on the runs. The approximate point group has those of the crystal's operations that keep the nearby atoms within 0.07 Å (0.2 Å in a flexible network, if its bonds match), and the main spins and their couplings within 15%, in HSE06 or on a mesh if one was run. Spins and tensors are averaged over it, since the supercell and its k-point often have less symmetry than the defect. Where they split like nuclei by more than that, the group found is too low. A shell is the nuclei of one element that lie about as far from the defect's middle and whose principal values match within about 5% of the largest, by symmetry or by chance. Its values are their mean, and its place, neighbours and axis are those of one of them. Only the defect's own atoms, those with the most spin and the most strongly coupled are given, and none that lies nearly as close to the defect's image in the next cell. The values are for one frozen structure, whose spin can be gathered on fewer atoms than ESR finds. A real centre that hops or tunnels between like distortions shows their average, and one on another of the host's sites may differ.", "approximate_point_group": "C3v", "shells": [{"nucleus": "¹⁰³Rh", "count": 1, "role": "the defect's own and the one with the most spin in HSE06", "place_Å": "0.00 0.00 0.00", "neighbours": "4 C at 2.07 to 2.09 Å", "spin_on_each_atom": {"HSE06": 1.473, "DD-PBE0": 1.362, "r²SCAN": 1.347, "PBEsol": 1.139, "PBEsol on the mesh": 1.146}, "spin_in_its_sphere_in_HSE06": {"s": 0.004, "p": 0.116, "d": 1.131}, "isotropic_a_MHz": {"HSE06": 21.1, "DD-PBE0": 18.0, "r²SCAN": 23.9, "PBEsol": 8.29, "PBEsol on the mesh": 8.3}, "core's_part_of_a_in_HSE06_MHz": 8.07, "axial_b_MHz": {"HSE06": 0.5, "DD-PBE0": 0.45, "r²SCAN": 0.42, "PBEsol": 0.29, "PBEsol on the mesh": 0.52}, "principal_values_in_HSE06_MHz": [22.1, 20.6, 20.6], "axis_of_b_in_HSE06": "0.00 0.00 1.00"}, {"nucleus": "¹³C", "count": 1, "place_Å": "-0.01 0.00 2.09", "from_the_nearest_atom_with_the_most_spin_Å": 2.09, "neighbours": "3 Si at 1.82 Å and 1 Rh at 2.09 Å", "spin_on_each_atom": {"HSE06": 0.157, "DD-PBE0": 0.166, "r²SCAN": 0.172, "PBEsol": 0.18, "PBEsol on the mesh": 0.177}, "spin_in_its_sphere_in_HSE06": {"s": 0.004, "p": 0.057}, "isotropic_a_MHz": {"HSE06": 6.18, "DD-PBE0": 5.9, "r²SCAN": 10.1, "PBEsol": 5.63, "PBEsol on the mesh": 6.64}, "core's_part_of_a_in_HSE06_MHz": -4.04, "axial_b_MHz": {"HSE06": 3.49, "DD-PBE0": 3.72, "r²SCAN": 4.09, "PBEsol": 3.94, "PBEsol on the mesh": 3.85}, "principal_values_in_HSE06_MHz": [13.2, 2.7, 2.7], "axis_of_b_in_HSE06": "0.00 0.00 1.00"}, {"nucleus": "¹³C", "count": 3, "place_Å": "-0.01 -1.95 -0.69", "from_the_nearest_atom_with_the_most_spin_Å": 2.07, "neighbours": "3 Si at 1.82 Å and 1 Rh at 2.07 Å", "spin_on_each_atom": {"HSE06": 0.179, "DD-PBE0": 0.187, "r²SCAN": 0.193, "PBEsol": 0.201, "PBEsol on the mesh": 0.195}, "spin_in_its_sphere_in_HSE06": {"s": 0.004, "p": 0.072}, "isotropic_a_MHz": {"HSE06": 3.46, "DD-PBE0": 2.84, "r²SCAN": 6.88, "PBEsol": 2.24, "PBEsol on the mesh": 2.68}, "core's_part_of_a_in_HSE06_MHz": -5.32, "axial_b_MHz": {"HSE06": 3.9, "DD-PBE0": 4.14, "r²SCAN": 4.51, "PBEsol": 4.39, "PBEsol on the mesh": 4.11}, "principal_values_in_HSE06_MHz": [11.3, -0.55, -0.32], "axis_of_b_in_HSE06": "0.00 0.96 0.29"}, {"nucleus": "¹³C", "count": 9, "place_Å": "3.09 3.58 -0.62", "from_the_nearest_atom_with_the_most_spin_Å": 4.77, "neighbours": "4 Si at 1.86 to 1.91 Å", "spin_on_each_atom": {"HSE06": 0.019, "DD-PBE0": 0.02, "r²SCAN": 0.021, "PBEsol": 0.024, "PBEsol on the mesh": 0.024}, "spin_in_its_sphere_in_HSE06": {"s": 0.003, "p": 0.01}, "isotropic_a_MHz": {"HSE06": 5.86, "DD-PBE0": 6.23, "r²SCAN": 6.92, "PBEsol": 7.0, "PBEsol on the mesh": 8.04}, "core's_part_of_a_in_HSE06_MHz": -0.55, "axial_b_MHz": {"HSE06": 0.72, "DD-PBE0": 0.75, "r²SCAN": 0.78, "PBEsol": 0.82, "PBEsol on the mesh": 0.76}, "principal_values_in_HSE06_MHz": [7.3, 5.16, 5.14], "axis_of_b_in_HSE06": "0.68 0.70 -0.20"}, {"nucleus": "²⁹Si", "count": 3, "place_Å": "0.00 -1.76 2.54", "from_the_nearest_atom_with_the_most_spin_Å": 3.09, "neighbours": "4 C at 1.82 to 1.91 Å", "spin_on_each_atom": {"HSE06": 0.023, "DD-PBE0": 0.024, "r²SCAN": 0.022, "PBEsol": 0.026, "PBEsol on the mesh": 0.025}, "spin_in_its_sphere_in_HSE06": {"s": 0.002, "p": 0.003, "d": 0.006}, "isotropic_a_MHz": {"HSE06": -6.1, "DD-PBE0": -6.46, "r²SCAN": -6.49, "PBEsol": -7.1, "PBEsol on the mesh": -6.59}, "axial_b_MHz": {"HSE06": 0.36, "DD-PBE0": 0.36, "r²SCAN": 0.36, "PBEsol": 0.35, "PBEsol on the mesh": 0.34}, "principal_values_in_HSE06_MHz": [-6.79, -6.12, -5.38]}, {"nucleus": "¹³C", "count": 3, "place_Å": "0.00 -1.80 4.44", "from_the_nearest_atom_with_the_most_spin_Å": 4.79, "neighbours": "4 Si at 1.87 to 1.91 Å", "spin_on_each_atom": {"HSE06": 0.011, "DD-PBE0": 0.012, "r²SCAN": 0.013, "PBEsol": 0.015, "PBEsol on the mesh": 0.014}, "spin_in_its_sphere_in_HSE06": {"s": 0.001, "p": 0.005}, "isotropic_a_MHz": {"HSE06": 3.37, "DD-PBE0": 3.54, "r²SCAN": 3.87, "PBEsol": 3.94, "PBEsol on the mesh": 3.9}, "core's_part_of_a_in_HSE06_MHz": -0.24, "axial_b_MHz": {"HSE06": 0.43, "DD-PBE0": 0.45, "r²SCAN": 0.47, "PBEsol": 0.51, "PBEsol on the mesh": 0.48}, "principal_values_in_HSE06_MHz": [4.22, 2.95, 2.92], "axis_of_b_in_HSE06": "0.00 -0.33 0.95"}, {"nucleus": "²⁹Si", "count": 3, "place_Å": "1.54 0.89 -2.51", "from_the_nearest_atom_with_the_most_spin_Å": 3.08, "neighbours": "4 C at 1.83 to 1.90 Å", "spin_on_each_atom": {"HSE06": 0.035, "DD-PBE0": 0.038, "r²SCAN": 0.035, "PBEsol": 0.041, "PBEsol on the mesh": 0.04}, "spin_in_its_sphere_in_HSE06": {"s": 0.001, "p": 0.001, "d": 0.01}, "isotropic_a_MHz": {"HSE06": -3.31, "DD-PBE0": -3.55, "r²SCAN": -3.47, "PBEsol": -4.24, "PBEsol on the mesh": -3.59}, "axial_b_MHz": {"HSE06": 0.18, "DD-PBE0": 0.18, "r²SCAN": 0.17, "PBEsol": 0.2, "PBEsol on the mesh": 0.21}, "principal_values_in_HSE06_MHz": [-3.57, -3.4, -2.96], "axis_of_b_in_HSE06": "-0.50 0.87 0.00"}, {"nucleus": "²⁹Si", "count": 6, "place_Å": "1.52 -2.66 0.00", "from_the_nearest_atom_with_the_most_spin_Å": 3.07, "neighbours": "4 C at 1.82 to 1.90 Å", "spin_on_each_atom": {"HSE06": 0.036, "DD-PBE0": 0.039, "r²SCAN": 0.036, "PBEsol": 0.043, "PBEsol on the mesh": 0.043}, "spin_in_its_sphere_in_HSE06": {"d": 0.011}, "isotropic_a_MHz": {"HSE06": -3.04, "DD-PBE0": -3.29, "r²SCAN": -3.16, "PBEsol": -4.09, "PBEsol on the mesh": -5.01}, "axial_b_MHz": {"HSE06": 0.21, "DD-PBE0": 0.22, "r²SCAN": 0.21, "PBEsol": 0.25, "PBEsol on the mesh": 0.28}, "principal_values_in_HSE06_MHz": [-3.27, -3.22, -2.62], "axis_of_b_in_HSE06": "-0.34 -0.28 0.90"}], "agreement_between_methods": {"about": "Each is against HSE06. The overlap is 1 − Σ|s − s′|/Σ(|s| + |s′|) over all atoms, and is 1 where their spins are the same. The counts and the mean are over the shells above that have a principal value of 5 MHz or more in HSE06, and the mean is of the changes' sizes, in the principal value whose axis lies nearest to that of HSE06's largest.", "DD-PBE0": {"overlap_of_the_atoms'_spins": 0.96, "shells_with_the_same_sign_of_a": "5 of 5", "same_strongest_shell": true, "mean_change_in_the_largest_principal_value_percent": 6}, "r²SCAN": {"overlap_of_the_atoms'_spins": 0.96, "shells_with_the_same_sign_of_a": "5 of 5", "same_strongest_shell": true, "mean_change_in_the_largest_principal_value_percent": 23}, "PBEsol": {"overlap_of_the_atoms'_spins": 0.89, "shells_with_the_same_sign_of_a": "5 of 5", "same_strongest_shell": false, "mean_change_in_the_largest_principal_value_percent": 20}}, "host_crystal": {"space_group": "P6_3mc", "primitive_cell_Å": ["3.0779 0.0000 0.0000", "-1.5390 2.6655 0.0000", "0.0000 0.0000 10.0772"], "supercell_matrix": [[0, 4, 0], [2, -1, -1], [-5, -2, 0]], "nearest_image_Å": 12.3}, "run_times": ["a rough start in PBEsol or PBEsol+U, an HSE06 relaxation, and the couplings in HSE06 and then in the three other methods, and in PBEsol on a mesh, in VASP (160 atoms): 4,416 s on 16 vCPUs (AMD EPYC).", "a rough start in PBEsol or PBEsol+U and an HSE06 relaxation of the other state, in VASP (160 atoms): 3,417 s on 16 vCPUs (Intel Xeon)."]}